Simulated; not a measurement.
{"formula": "C6H9Cl3N2O5Sn", "space_group": "P-1", "property": "electric field gradients and quadrupole couplings", "method": {"name": "r²SCAN+rVV10", "program": "dft", "known_error": "In our tests on 74 crystals, 83 quadrupole couplings of various elements lay typically 10% from the measured ones, and within 25% four times in five, though small ones can be far off."}, "notes": ["The gradients are for atoms at rest. Vzz is the tensor's principal value of largest size. A coupling is the size of eQVzz/h, for the isotope's tabulated quadrupole moment Q (Stone, IAEA, INDC(NDS)-0833, 2021). A site's number counts its element's sites in the structure's order.", "Spin–orbit coupling is left out, which can move the gradients at and beside Sn. In our tests it moved some heavy elements' by next to nothing, and Bi's in Bi₂Se₃ by over half.", "Our tests had no ²H, and no ¹⁴N in a molecule. Where water or a CH₃, NH₃ or NH₄ group turns, a measured coupling is an average, and can be far smaller.", "The remaining notes are on the crystal's structure and ground state.", "In a crystal of molecules, the gap in r²SCAN+rVV10 was typically 35 to 45% narrower than by G₀W₀ in our tests."], "structure": {"cell": {"a": 7.348, "b": 7.945, "c": 11.236, "alpha": 81.25, "beta": 83.23, "gamma": 86.16}, "sites": [["N", "2i", 0.1964, 0.3231, 0.426], ["N", "2i", 0.2364, 0.5768, 0.3356], ["H", "2i", 0.0467, 0.4009, 0.1744], ["H", "2i", 0.1421, 0.2139, 0.8569], ["H", "2i", 0.2028, 0.2255, 0.2087], ["H", "2i", 0.1767, 0.1964, 0.4405], ["H", "2i", 0.2581, 0.6741, 0.2659], ["H", "2i", 0.2272, 0.3637, 0.6074], ["H", "2i", 0.2797, 0.6931, 0.4903], ["H", "2i", 0.2849, 0.4219, 0.1311], ["H", "2i", 0.3707, 0.2196, 0.8542], ["Sn", "2i", 0.3035, 0.9301, 0.7729], ["C", "2i", 0.1587, 0.8039, 0.0183], ["C", "2i", 0.1834, 0.3634, 0.2011], ["C", "2i", 0.2043, 0.4197, 0.3176], ["C", "2i", 0.226, 0.4184, 0.5138], ["C", "2i", 0.2516, 0.5795, 0.4561], ["C", "2i", 0.3694, 0.8033, 0.0196], ["O", "2i", 0.0665, 0.745, 0.1121], ["O", "2i", 0.0967, 0.8681, 0.9187], ["O", "2i", 0.2665, 0.1813, 0.8163], ["O", "2i", 0.4345, 0.7405, 0.1134], ["O", "2i", 0.4603, 0.871, 0.9221], ["Cl", "2i", 0.0732, 0.0043, 0.6387], ["Cl", "2i", 0.3396, 0.6359, 0.7448], ["Cl", "2i", 0.431, 0.9728, 0.3529]], "relaxed_in": "r²SCAN+rVV10", "starting_structure": "a measured one from the Crystallography Open Database"}, "values": {"sites": {"N1": {"Vzz_1e21_V_per_m2": -4.28, "asymmetry": 0.35, "isotope": "14N", "quadrupole_coupling_size_MHz": 2.12, "highest_NQR_line_MHz": 1.77}, "N2": {"Vzz_1e21_V_per_m2": -3.96, "asymmetry": 0.58, "isotope": "14N", "quadrupole_coupling_size_MHz": 1.96, "highest_NQR_line_MHz": 1.75}, "H1": {"Vzz_1e21_V_per_m2": 2.76, "asymmetry": 0.04, "isotope": "2H", "quadrupole_coupling_size_MHz": 0.19, "highest_NQR_line_MHz": 0.145}, "H2": {"Vzz_1e21_V_per_m2": 2.43, "asymmetry": 0.15, "isotope": "2H", "quadrupole_coupling_size_MHz": 0.168, "highest_NQR_line_MHz": 0.132}, "H3": {"Vzz_1e21_V_per_m2": 2.78, "asymmetry": 0.05, "isotope": "2H", "quadrupole_coupling_size_MHz": 0.192, "highest_NQR_line_MHz": 0.147}, "H4": {"Vzz_1e21_V_per_m2": 3.45, "asymmetry": 0.13, "isotope": "2H", "quadrupole_coupling_size_MHz": 0.239, "highest_NQR_line_MHz": 0.187}, "H5": {"Vzz_1e21_V_per_m2": 3.18, "asymmetry": 0.15, "isotope": "2H", "quadrupole_coupling_size_MHz": 0.22, "highest_NQR_line_MHz": 0.173}, "H6": {"Vzz_1e21_V_per_m2": 2.91, "asymmetry": 0.09, "isotope": "2H", "quadrupole_coupling_size_MHz": 0.201, "highest_NQR_line_MHz": 0.156}, "H7": {"Vzz_1e21_V_per_m2": 2.97, "asymmetry": 0.09, "isotope": "2H", "quadrupole_coupling_size_MHz": 0.205, "highest_NQR_line_MHz": 0.158}, "H8": {"Vzz_1e21_V_per_m2": 2.81, "asymmetry": 0.04, "isotope": "2H", "quadrupole_coupling_size_MHz": 0.194, "highest_NQR_line_MHz": 0.148}, "H9": {"Vzz_1e21_V_per_m2": 2.53, "asymmetry": 0.15, "isotope": "2H", "quadrupole_coupling_size_MHz": 0.175, "highest_NQR_line_MHz": 0.137}, "Sn": {"Vzz_1e21_V_per_m2": -2.09, "asymmetry": 0.34}, "C1": {"Vzz_1e21_V_per_m2": 3.61, "asymmetry": 0.44}, "C2": {"Vzz_1e21_V_per_m2": 1.69, "asymmetry": 0.21}, "C3": {"Vzz_1e21_V_per_m2": -2.05, "asymmetry": 0.29}, "C4": {"Vzz_1e21_V_per_m2": -2.58, "asymmetry": 0.48}, "C5": {"Vzz_1e21_V_per_m2": -2.65, "asymmetry": 0.37}, "C6": {"Vzz_1e21_V_per_m2": 3.64, "asymmetry": 0.43}, "O1": {"Vzz_1e21_V_per_m2": -13.4, "asymmetry": 0.28, "isotope": "17O", "quadrupole_coupling_size_MHz": 8.29, "highest_NQR_line_MHz": 2.45}, "O2": {"Vzz_1e21_V_per_m2": 9.79, "asymmetry": 0.62, "isotope": "17O", "quadrupole_coupling_size_MHz": 6.06, "highest_NQR_line_MHz": 1.71}, "O3": {"Vzz_1e21_V_per_m2": -12.2, "asymmetry": 0.41, "isotope": "17O", "quadrupole_coupling_size_MHz": 7.57, "highest_NQR_line_MHz": 2.2}, "O4": {"Vzz_1e21_V_per_m2": -13.2, "asymmetry": 0.3, "isotope": "17O", "quadrupole_coupling_size_MHz": 8.15, "highest_NQR_line_MHz": 2.4}, "O5": {"Vzz_1e21_V_per_m2": 9.75, "asymmetry": 0.65, "isotope": "17O", "quadrupole_coupling_size_MHz": 6.03, "highest_NQR_line_MHz": 1.69}, "Cl1": {"Vzz_1e21_V_per_m2": 18.6, "asymmetry": 0.05, "Vzz_axis": "towards a neighbouring Sn", "isotope": "35Cl", "quadrupole_coupling_size_MHz": 36.7, "highest_NQR_line_MHz": 18.4}, "Cl2": {"Vzz_1e21_V_per_m2": 18.5, "asymmetry": 0.05, "Vzz_axis": "towards a neighbouring Sn", "isotope": "35Cl", "quadrupole_coupling_size_MHz": 36.6, "highest_NQR_line_MHz": 18.3}, "Cl3": {"Vzz_1e21_V_per_m2": 19.7, "asymmetry": 0.04, "Vzz_axis": "towards a neighbouring Sn", "isotope": "35Cl", "quadrupole_coupling_size_MHz": 39.0, "highest_NQR_line_MHz": 19.5}}}, "ground_state": {"method": "r²SCAN+rVV10", "program": "dft", "energy_above_hull_meV_per_atom": 133, "magnetic_order": "none"}, "notes_on_the_results": {"notes": ["By Löwdin's projections, Cl1's p orbital along the axis of Vzz holds 1.61 electrons, and the two across it 1.94 each on average; Cl2's p orbital along the axis of Vzz holds 1.61 electrons, and the two across it 1.94 each on average; Cl3's p orbital along the axis of Vzz holds 1.60 electrons, and the two across it 1.94 each on average. These counts move charge from anions to cations, so they compare only between sites with like neighbours, and to about 0.03 electron. In our tests such counts followed large changes of a gradient, but not always those of about 10%."]}, "run_times": {"this_property": ["r²SCAN+rVV10 single point with electric field gradients (52 atoms, 72 k-points): 44 s on 16 vCPUs (Intel Xeon).", "r²SCAN+rVV10 single point (52 atoms, 72 k-points): 76 s on 16 vCPUs (Intel Xeon).", "Together these used 32 vCPU-minutes."]}}